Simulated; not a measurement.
{"formula": "MgHg4S5", "space_group": "P3m1", "property": "a calculation that gave no result", "of": {"calculation": "the electrons' response", "settings": {"functional": "hse06"}}, "method": {"name": "the electrons' response in HSE06, for the crystal as relaxed in r²SCAN+rVV10", "program": "dft"}, "notes": ["The remaining notes are on the crystal's structure and ground state.", "The ground state's two gaps alone don't show whether spin–orbit coupling has inverted the bands."], "caution": "The crystal's structure or ground state is in some doubt; see the notes after the results.", "structure": {"cell": {"a": 4.138, "c": 33.705}, "sites": [["Mg", "1a", 0, 0, 0], ["Mg", "1a", 0, 0, 0.1949], ["Hg", "1a", 0, 0, 0.3927], ["Hg", "1a", 0, 0, 0.596], ["Hg", "1a", 0, 0, 0.7995], ["Hg", "1b", "1/3", "2/3", 0.0954], ["Hg", "1b", "1/3", "2/3", 0.2905], ["Hg", "1b", "1/3", "2/3", 0.4943], ["Hg", "1b", "1/3", "2/3", 0.6977], ["Hg", "1b", "1/3", "2/3", 0.901], ["S", "1a", 0, 0, 0.1221], ["S", "1a", 0, 0, 0.3169], ["S", "1a", 0, 0, 0.5203], ["S", "1a", 0, 0, 0.7237], ["S", "1a", 0, 0, 0.9272], ["S", "1b", "1/3", "2/3", 0.0196], ["S", "1b", "1/3", "2/3", 0.2145], ["S", "1b", "1/3", "2/3", 0.4185], ["S", "1b", "1/3", "2/3", 0.622], ["S", "1b", "1/3", "2/3", 0.8254]], "relaxed_in": "r²SCAN+rVV10", "starting_structure": "a calculated one from the Alexandria database"}, "ground_state": {"method": "r²SCAN+rVV10", "program": "dft", "energy_above_hull_meV_per_atom": 52, "magnetic_order": "none"}, "notes_on_the_results": {"notes": ["The hybrid's run starts from a semilocal one with whole bands filled, and that did not reach self-consistency, as can happen where it has no gap.", "The remaining notes are on the crystal's structure and ground state.", "In r²SCAN+rVV10, a gap as narrow as this crystal's is often half the real one, or less."]}, "run_times": {"this_calculation": ["HSE06 single point (20 atoms, 27 k-points): 53 s on 16 vCPUs (AMD EPYC).", "HSE06 DFPT permittivity and Born charges with their ground state, with its SCF unconverged, 2 runs (20 atoms, 27 k-points): 37 to 74 s each on 32 vCPUs (AMD EPYC).", "Together these used 73 vCPU-minutes."]}}